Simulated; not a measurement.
{"formula": "Zr4PTe4", "space_group": "C2/m", "property": "electric field gradients and quadrupole couplings", "method": {"name": "r²SCAN+rVV10", "program": "dft", "known_error": "In our tests on 74 crystals, 83 quadrupole couplings of various elements lay typically 10% from the measured ones, and within 25% four times in five, though small ones can be far off."}, "notes": ["The gradients are for atoms at rest. Vzz is the tensor's principal value of largest size. A coupling is the size of eQVzz/h, for the isotope's tabulated quadrupole moment Q (Stone, IAEA, INDC(NDS)-0833, 2021). A site's number counts its element's sites in the structure's order.", "Spin–orbit coupling is left out, which can move the gradients at and beside Te. In our tests it moved some heavy elements' by next to nothing, and Bi's in Bi₂Se₃ by over half."], "caution": "Some of these results are doubtful; see the notes after them.", "structure": {"cell": {"a": 13.499, "b": 3.96, "c": 9.919, "beta": 120.45}, "sites": [["Zr", "4i", 0.1749, 0, 0.2631], ["Zr", "4i", 0.4214, 0, 0.0817], ["P", "2a", 0, 0, 0], ["Te", "4i", 0.1911, 0, 0.7989], ["Te", "4i", 0.3966, 0, 0.5902]], "relaxed_in": "r²SCAN+rVV10", "starting_structure": "a guess, made by putting other elements into another crystal's structure, and relaxing or resizing it with learned potentials"}, "values": {"sites": {"Zr1": {"Vzz_1e21_V_per_m2": -3.17, "asymmetry": 0.4, "Vzz_axis": "towards a neighbouring P", "isotope": "91Zr", "quadrupole_coupling_size_MHz": 13.5, "highest_NQR_line_MHz": 3.93}, "Zr2": {"Vzz_1e21_V_per_m2": -1.45, "asymmetry": 0.26, "Vzz_axis": "at 89° to its shortest bond (to P)", "isotope": "91Zr", "quadrupole_coupling_size_MHz": 6.18, "highest_NQR_line_MHz": 1.83}, "P": {"Vzz_1e21_V_per_m2": -1.22, "asymmetry": 0.63}, "Te1": {"Vzz_1e21_V_per_m2": -6.7, "asymmetry": 0.86}, "Te2": {"Vzz_1e21_V_per_m2": 5.5, "asymmetry": 0.21}}}, "ground_state": {"method": "r²SCAN+rVV10", "program": "dft", "energy_above_hull_meV_per_atom": 0, "magnetic_order": "none"}, "notes_on_the_results": {"notes": ["At P, Te1 and Te2, a coarser mesh of k-points may change the gradient by up to a quarter, or by 0.04 × 10²¹ V/m² where it is small.", "Where the asymmetry is near 1, Vzz's sign and axis say little."]}, "run_times": {"this_property": ["r²SCAN+rVV10 single point with electric field gradients, 2 runs (9 atoms): 24 s (864 k-points) and 40 s (1,701 k-points) on 16 vCPUs (AMD EPYC)."]}}